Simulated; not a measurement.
{"formula": "HfPd7Ge2", "space_group": "I4/mmm", "property": "plasma frequency and Fermi velocity", "method": {"name": "r²SCAN", "program": "The DFT code and BoltzTraP2 26.3.1", "known_error": "In our tests on 28 metals, its plasma frequencies missed the measured ones by 13% in the median and were mostly too high, most of all in the magnets Fe and FeSn, at 1.7 and 2.6 times the measured."}, "notes": ["BoltzTraP2 interpolated the bands from 302 irreducible k-points. The sums over the Fermi surface are at 300 K, without spin–orbit coupling. The plasma frequency is Drude's, unscreened. All electrons are taken to have one mean free path λ, which isn't calculated. Correlations that make electrons heavier are left out."], "values": {"plasma_frequency_eV": 4.19, "rms_fermi_velocity_1e5_m_per_s": 7.15, "resistivity_times_mean_free_path_1e-16_ohm_m2": 20.8, "lowest_plasma_frequency_eV": 3.48, "highest_plasma_frequency_eV": 4.5, "resistivity_times_mean_free_path_along_best_axis_1e-16_ohm_m2": 17.8, "resistivity_times_mean_free_path_along_worst_axis_1e-16_ohm_m2": 31.0}, "structure": {"cell": {"a": 4.01, "c": 20.079}, "sites": [["Hf", "2a", 0, 0, 0], ["Pd", "2b", 0, 0, 0.5], ["Pd", "4d", 0, 0.5, 0.25], ["Pd", "8g", 0, 0.5, 0.099], ["Ge", "4e", 0, 0, 0.3262]], "relaxed_in": "r²SCAN", "starting_structure": "a calculated one from the Alexandria database"}, "ground_state": {"method": "r²SCAN", "program": "dft", "energy_above_hull_meV_per_atom": 31, "magnetic_order": "none"}, "notes_on_the_results": {"notes": ["The plasma frequency is 4.50 eV in the ab plane and 3.48 along c, with a root mean square of 4.19. On their own k-mesh, these sums have 0.21 states per eV and atom at the Fermi level.", "The resistivity times λ is 17.8 × 10⁻¹⁶ Ω m² in the ab plane and 31.0 along c, with a harmonic mean of 20.8."]}, "run_times": {"this_property": ["r²SCAN single point with band energies (10 atoms, 288 k-points, bands at 60 k-points): 24 s on 4 vCPUs (AMD EPYC).", "r²SCAN single point with band energies, 4 runs (10 atoms, 288 k-points): from 11 s (bands at 157 k-points) to 19 s (bands at 320 k-points) on 16 vCPUs (AMD EPYC), summing to 62 s.", "BoltzTraP2, band interpolation and Boltzmann transport, 3 runs (10 atoms, 5 bands): from 4 s (60 irreducible k-points) to 7 s (302 irreducible k-points) on 4 vCPUs (AMD EPYC), summing to 15 s.", "Together these used 19 vCPU-minutes."]}}